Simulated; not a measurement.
{"formula": "TlIn2GaF6", "space_group": "R-3", "property": "electric field gradients and quadrupole couplings", "method": {"name": "r²SCAN", "program": "dft", "known_error": "In our tests on 74 crystals, 83 quadrupole couplings of various elements lay typically 10% from the measured ones, and within 25% four times in five, though small ones can be far off."}, "notes": ["The gradients are for atoms at rest. Vzz is the tensor's principal value of largest size. A coupling is the size of eQVzz/h, for the isotope's tabulated quadrupole moment Q (Stone, IAEA, INDC(NDS)-0833, 2021).", "Spin–orbit coupling is left out, which can move the gradients at and beside Tl and In. In our tests it moved some heavy elements' by next to nothing, and Bi's in Bi₂Se₃ by over half.", "We haven't compared a gradient at Tl with measurement, so the known error doesn't cover it.", "The remaining notes are on the crystal's structure and ground state.", "Without spin–orbit coupling, the gap in r²SCAN of a halide of Tl or Pb is typically about 10% too narrow.", "With spin–orbit coupling a gap in r²SCAN is usually too narrow, so it needn't be nearer the real one than the gap without."], "structure": {"cell": {"a": 6.823, "c": 13.259}, "sites": [["Tl", "3a", 0, 0, 0], ["In", "6c", 0, 0, 0.2617], ["Ga", "3b", 0, 0, 0.5], ["F", "18f", 0.0248, 0.2304, 0.5891]], "relaxed_in": "r²SCAN", "starting_structure": "a calculated one from the Alexandria database"}, "values": {"sites": {"Tl": {"Vzz_1e21_V_per_m2": -10.9, "asymmetry": 0.0}, "In": {"Vzz_1e21_V_per_m2": -10.1, "asymmetry": 0.0, "isotope": "115In", "quadrupole_coupling_size_MHz": 189, "highest_NQR_line_MHz": 31.5}, "Ga": {"Vzz_1e21_V_per_m2": -2.22, "asymmetry": 0.02, "Vzz_axis": "along c", "isotope": "69Ga", "quadrupole_coupling_size_MHz": 9.17, "highest_NQR_line_MHz": 4.58}, "F": {"Vzz_1e21_V_per_m2": 7.63, "asymmetry": 0.45}}}, "ground_state": {"method": "r²SCAN", "program": "dft", "energy_above_hull_meV_per_atom": 42, "magnetic_order": "none"}, "notes_on_the_results": {"notes": ["By Löwdin's projections, Ga's p orbital along the axis of Vzz holds 0.41 electrons, and the two across it 0.37 each on average. These counts move charge from anions to cations, so they compare only between sites with like neighbours, and to about 0.03 electron. In our tests an imbalance of under 0.2 electron followed the gradient poorly.", "The remaining notes are on the crystal's structure and ground state.", "The crystal's relaxation began in space group P-1 with 10 atoms in the primitive cell, and ended within 0.03 Å of the higher symmetry of space group R-3."]}, "run_times": {"this_property": ["r²SCAN single point with electric field gradients (10 atoms, 252 k-points): 4 s on 16 vCPUs (AMD EPYC).", "r²SCAN single point (10 atoms, 252 k-points): 6 s on 16 vCPUs (AMD EPYC).", "Together these used 2.7 vCPU-minutes."]}}